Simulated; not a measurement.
{"formula": "BiSbTe3", "space_group": "P2/m", "property": "a dopant's or impurity's charge states, levels and formation energy", "of": {"defect": "Ga on Sb's site"}, "series": ["Guests on Sb's site in BiSbTe3 (P2/m)", "Ga on Sb's site in different crystals"], "results": {"r²SCAN+rVV10": {"method": {"name": "r²SCAN+rVV10 supercell at one k-point, searched from several starting structures in PBEsol, corrected for its size, and set against HSE06's band edges, with the energies of the states that are stable or nearly so from a larger supercell of 100 atoms at four k-points", "program": "VASP 6.6.1 for the supercells and the alignment of the band edges, and our DFT code for the host's permittivities, gap in HSE06 and competing phases, with our own scripts for the search, the relaxations and the size correction", "known_error": "As it's run here, against 16 measured levels of s and p elements on a site (12 in Si or Ge), this method was 0.09 eV off on average, or 7% of the gap (34% at worst), where guessing mid-gap is 31% off. That passed our mark. It gave no value for 2 more. For impurities of all sorts it missed our pass mark in Ge, since it lacked over a fifth of the levels and it often mistook the change from one guest to another: 29 levels were 24% of the gap off on average, and mostly too high. The tests of the method as it's run here weren't blind: the calculation, and our rules for which values count, were refined after results on those cases had been seen, though nothing was fitted to them. Formation energies were checked only for 8 interstitial 3d metals in Si, and were 0.43 eV (16%) from measured ones on average, and mostly too low.", "formation_energies": "They are VASP's, all lowered by 0.01 eV, which is our DFT code's difference from it on single points at a charge of 0, each with its own elements. That is because VASP's PAW files here are lighter."}, "values": {"host_band_gap_in_HSE06_eV": 0.6, "stable_charges": [0, -2], "further_charges_may_be_stable": true, "transition_levels": [{"charges": "0/-2", "above_valence_band_eV": 0.4, "below_conduction_band_eV": 0.2}], "formation_energy_with_fermi_level_at_valence_band_top_eV": {"0": 0.6, "-1": 1.03, "-2": 1.41}, "formation_energy_with_fermi_level_in_mid_gap_eV": 0.6, "growth_for_these_energies": {"favours_the_defect": "most", "chemical_potentials_from_elements_at_0_K_eV": {"Ga": -0.88, "Sb": -0.26}, "in_equilibrium_with": ["solid Sb₂Te₃ from the Materials Project", "solid Ga₂Te₃ from the Materials Project"]}, "capture_of_a_carrier": {"check_of_the_relaxation_energy": {"method": "r²SCAN+rVV10 in VASP, on its own structures, corrected for each cell's size", "in_100_atoms_with_four_k_points_eV": 0.14}, "charge_before": -2, "captures": "hole", "zero_phonon_line_eV": 0.38, "mean_phonon_energy_meV": null, "huang_rhys_factor": null, "classical_barrier_to_nonradiative_capture_eV": 0.12, "emission_peak_if_radiative_eV": 0.25, "emission_width_at_300_K_eV": null}}, "bader_charges": {"method": "Bader's partition of r²SCAN+rVV10's density in our DFT code, on VASP's structures and spins, in units of e. They are usually much smaller than formal charges.", "by_the_cell's_charge": {"0": {"guest": 0.66, "atom_that_it_replaces": 0.6, "nearest_neighbours": [{"element": "Te", "count": 4, "mean_charge": -0.46, "in_the_perfect_crystal": -0.43}]}, "−2": {"guest": 0.38, "atom_that_it_replaces": 0.6, "nearest_neighbours": [{"element": "Te", "count": 6, "mean_charge": -0.53, "in_the_perfect_crystal": -0.48}]}}}, "second_code": {"method": "Our DFT code repeated the stable states in r²SCAN+rVV10 as single points on VASP's structures and spins, with its own PAW files and its own energies of the elements. It then searched each for a lower electronic state, with the spin free and the atoms held. The structures, the band edges, any change in a larger supercell and any hydrogen-like estimate are taken from the first calculation, so those aren't checked.", "levels_above_valence_band": {"(0/−2)": {"VASP_eV": 0.4, "dft_eV": 0.42, "difference_as_percent_of_the_gap": 2.3}}, "formation_energy_from_the_elements_in_mid_gap": {"VASP_eV": -0.01, "dft_eV": -0.02}, "search_by_charge": {"0": "It found no state more than 0.05 eV lower.", "−2": "It found no state more than 0.05 eV lower."}}, "g0w0": {"method": "Our DFT code ran G₀W₀ from r²SCAN, without spin–orbit coupling, on the host's own cell, with a k-mesh of 4×2×2, and on the defect's closed shells, with the supercell's 50 sites and one k-point. A closed shell's quasiparticle gives the level with the atoms held, and our own code corrects that for the cell's size, taking its charge as a point. VASP's energy of the relaxation that follows is added where an electron leaves, and subtracted where one arrives. A level that takes several electrons at once is the mean of its steps. These levels weren't converged in the cell's size or checked against measurements, and a d or f level can depend strongly on the functional from which G₀W₀ starts.", "host's_gap_eV": 0.57, "levels": {"(0/−2)": {"r²SCAN+rVV10's_level_as_percent_of_HSE06's_gap": 67, "G₀W₀'s_level_above_its_valence_band_eV": 0.38, "as_percent_of_its_gap": 67, "steps": [{"from_charge": 0, "to_charge": -1, "G₀W₀'s_level_with_the_atoms_held_eV": 0.81, "r²SCAN+rVV10's_relaxation_energy_eV": 0.32, "change_in_a_larger_supercell_eV": -0.05}, {"from_charge": -2, "to_charge": -1, "G₀W₀'s_level_with_the_atoms_held_eV": 0.17, "change_in_a_larger_supercell_eV": 0.02}]}}}}, "HSE06": {"method": {"name": "HSE06 supercell at one k-point, with the atoms relaxed from where r²SCAN+rVV10 left them after a search in PBEsol, and corrected for its size, with r²SCAN+rVV10's changes of energy in a larger supercell of 100 atoms at four k-points", "program": "Our DFT code, after the semilocal runs in VASP 6.6.1, with our own scripts for the search, the relaxations and the size correction", "known_error": "As it's run here, against 18 measured levels of s and p elements on a site (13 in Si or Ge), this method was 0.08 eV off on average, or 9% of the gap (36% at worst), and mostly too high, where guessing mid-gap is 32% off. That passed our mark. For impurities of all sorts it missed our pass mark in Ge, since it lacked over a fifth of the levels and it often mistook the change from one guest to another: 30 levels were 24% of the gap off on average, and mostly too high. The tests of the method as it's run here weren't blind: the calculation, and our rules for which values count, were refined after results on those cases had been seen, though nothing was fitted to them."}, "values": {"host_band_gap_eV": 0.63, "stable_charges": [0, -2], "further_charges_may_be_stable": true, "transition_levels": [{"charges": "0/-2", "above_valence_band_eV": 0.43, "below_conduction_band_eV": 0.2}]}}, "DD-RSH-CAM": {"method": {"name": "DD-RSH-CAM supercell at one k-point, with the atoms relaxed from where r²SCAN+rVV10 left them after a search in PBEsol, and corrected for its size, with r²SCAN+rVV10's changes of energy in a larger supercell of 100 atoms at four k-points", "program": "Our DFT code, after the semilocal runs in VASP 6.6.1, with our own scripts for the search, the relaxations and the size correction", "known_error": "As it's run here, against 16 measured levels of s and p elements on a site (13 in Si or Ge), this method was 0.10 eV off on average, or 10% of the gap (42% at worst), and mostly too high, where guessing mid-gap is 31% off. That passed our mark. It gave no value for 2 more. For impurities of all sorts it missed our pass mark in Ge, since it lacked over a fifth of the levels and it often mistook the change from one guest to another: 30 levels were 23% of the gap off on average, and mostly too high. The tests of the method as it's run here weren't blind: the calculation, and our rules for which values count, were refined after results on those cases had been seen, though nothing was fitted to them."}, "values": {"host_band_gap_eV": 0.47, "stable_charges": [0, -2], "further_charges_may_be_stable": true, "transition_levels": [{"charges": "0/-2", "above_valence_band_eV": 0.31, "below_conduction_band_eV": 0.16}]}}}, "formation_energy_from_the_elements_in_mid_gap": {"about": "The guest comes from its element at 0 K, and any atom that it replaces returns to its own, so no compound limits their chemical potentials. The Fermi level is in the middle of HSE06's gap, and each method has its own lowest charge there. The elements have r²SCAN's structures and magnetic orders in each method, but for weak moments and moves worth under 0.05 eV, and any change that r²SCAN found in a larger supercell is added in each. Unless it's noted otherwise, the r²SCAN and rev-vdW-DF2 values are VASP's, shifted by our DFT code's difference from it on single points in r²SCAN. The HSE06 value comes from the same code and supercells as its levels, with no dispersion forces. The rev-vdW-DF2 value comes from single points in VASP on r²SCAN's structures and spins, at each charge within 0.5 eV of the lowest in r²SCAN. HSE06's and rev-vdW-DF2's formation energies haven't been checked against measurements. The charge in mid-gap is 0 in r²SCAN+rVV10, 0 in HSE06, −2 in rev-vdW-DF2.", "r²SCAN+rVV10": {"program": "VASP, shifted towards our DFT code", "charge": 0, "energy_eV": -0.02}, "HSE06": {"program": "our DFT code", "charge": 0, "energy_eV": -0.16, "by_charge_with_fermi_level_at_valence_band_top_eV": {"0": -0.16, "−2": 0.71}}, "rev-vdW-DF2": {"program": "VASP, shifted towards our DFT code", "charge": -2, "energy_eV": 0.08}, "agreement": {"on_the_sign": "too near zero to tell"}}, "explaining_quantities": {"about": "These are for the first supercell, and the charges that came out stable, except those whose energy is only an estimate. Each functional relaxes from the last one's structure, and stops once it's predicted to gain under 8 meV more (16 in r²SCAN, after its first step), so distances may be a few hundredths of an Å off its own minimum, or still the last one's. One k-point can split bonds that should be equal, by as much as 6% for a soft centre in a narrow gap, and so a splitting of that size doesn't show a real distortion. A guest's move off its site may be false too. Orbitals are Kohn–Sham ones at the supercell's one k-point, which misses the band edges, and count from that functional's own valence-band top with no correction for the cell's charge, so they aren't transition levels. The nearest atoms needn't all be bonded.", "host_band_edges_on_r²SCAN+rVV10's_structure_with_the_mean_potentials_aligned": {"r²SCAN+rVV10": {"valence_band_top_eV": 0.0, "conduction_band_bottom_eV": 0.44}, "HSE06": {"valence_band_top_eV": -0.16, "conduction_band_bottom_eV": 0.44}}, "host_static_permittivity_in_r²SCAN_principal_values": [27.1, 157.0, 159.9], "r²SCAN+rVV10": {"moments_and_shares": "within VASP's atomic spheres", "nearest_atoms_of_the_replaced_atom_Å": {"Te": [2.98, 3.01, 3.02, 3.19, 3.2, 3.22]}, "by_charge": {"0": {"nearest_atoms_Å": {"Te": [2.67, 2.67, 2.72, 2.76, 3.76, 3.86]}, "guest_off_its_site_Å": 0.64, "largest_move_of_a_host_atom_Å": 0.47, "the_cell's_moment_μB": 0, "highest_filled_orbital": {"eV": -0.28, "percent_on_the_guest": 1}, "lowest_empty_orbital": {"eV": 0.62, "percent_on_the_guest": 12}}, "-2": {"no_atom_moved_in_this_functional": true, "nearest_atoms_Å": {"Te": [3.01, 3.02, 3.04, 3.19, 3.21, 3.23]}, "guest_off_its_site_Å": 0.02, "largest_move_of_a_host_atom_Å": 0.1, "the_cell's_moment_μB": 0, "highest_filled_orbital": {"eV": 0.07, "percent_on_the_guest": 22}, "lowest_empty_orbital": {"eV": 0.69, "percent_on_the_guest": 1}}}}, "HSE06": {"moments_and_shares": "Hirshfeld's and Voronoi's, in our DFT code", "nearest_atoms_of_the_replaced_atom_Å": {"Te": [2.96, 2.99, 3.0, 3.18, 3.2, 3.21]}, "by_charge": {"0": {"nearest_atoms_Å": {"Te": [2.67, 2.67, 2.71, 2.72, 3.81, 3.88]}, "guest_off_its_site_Å": 0.67, "largest_move_of_a_host_atom_Å": 0.51, "the_cell's_moment_μB": 0, "highest_filled_orbital": {"eV": -0.27, "percent_on_the_guest": 1}, "lowest_empty_orbital": {"eV": 0.93, "percent_on_the_guest": 3}}, "-2": {"nearest_atoms_Å": {"Te": [3.07, 3.08, 3.09, 3.21, 3.24, 3.25]}, "guest_off_its_site_Å": 0.01, "largest_move_of_a_host_atom_Å": 0.12, "the_cell's_moment_μB": 0, "highest_filled_orbital": {"eV": 0.02, "percent_on_the_guest": 15}, "lowest_empty_orbital": {"eV": 0.97, "percent_on_the_guest": 1}}}}, "DD-RSH-CAM": {"moments_and_shares": "Hirshfeld's and Voronoi's, in our DFT code", "nearest_atoms_of_the_replaced_atom_Å": {"Te": [2.97, 3.0, 3.01, 3.19, 3.2, 3.22]}, "by_charge": {"0": {"nearest_atoms_Å": {"Te": [2.69, 2.7, 2.73, 2.76, 3.78, 3.86]}, "guest_off_its_site_Å": 0.64, "largest_move_of_a_host_atom_Å": 0.48, "the_cell's_moment_μB": 0, "highest_filled_orbital": {"eV": -0.28, "percent_on_the_guest": 1}, "lowest_empty_orbital": {"eV": 0.74, "percent_on_the_guest": 5}}, "-2": {"nearest_atoms_Å": {"Te": [3.03, 3.03, 3.06, 3.19, 3.22, 3.23]}, "guest_off_its_site_Å": 0.02, "largest_move_of_a_host_atom_Å": 0.1, "the_cell's_moment_μB": 0, "highest_filled_orbital": {"eV": 0.07, "percent_on_the_guest": 16}, "lowest_empty_orbital": {"eV": 0.78, "percent_on_the_guest": 1}}}}}, "structure": {"host": {"relaxed_in": "r²SCAN+rVV10", "relaxed_by": "our DFT code", "cell": {"a": 7.526, "b": 4.339, "c": 10.692, "beta": 103.61}, "sites": [["Bi", "2m", 0.3967, 0, 0.1951], ["Sb", "2n", 0.1013, 0.5, 0.8084], ["Te", "1a", 0, 0, 0], ["Te", "1e", 0.5, 0.5, 0], ["Te", "2m", 0.2064, 0, 0.646], ["Te", "2n", 0.2771, 0.5, 0.3604]], "starting_structure": "an ordered model of a disordered alloy, made by putting other elements into a structure from the Materials Project or the Crystallography Open Database and relaxing it with the learned potential PET-OMat"}, "defect_in_r²SCAN+rVV10": {"supercell_vectors_Å": [[-7.526, 8.678, 0.004], [5.016, 4.339, 10.388], [2.51, 8.678, -10.393]], "the_16_nearest_atoms_from_the_guest_by_charge_Å": {"0": [["Te", 1.44, -1.84, -1.28], ["Te", -2.28, 0.36, -1.34], ["Te", 1.26, 2.23, -0.93], ["Te", -0.79, -1.47, 2.2], ["Te", -1.0, 2.59, 2.55], ["Te", 2.85, 0.37, 2.58], ["Bi", -3.52, -1.84, 0.43], ["Sb", 0.26, -4.0, 0.42], ["Bi", -3.51, 2.52, 0.48], ["Bi", 4.02, -1.81, 0.47], ["Sb", 0.2, 4.61, 0.56], ["Te", -0.87, -1.76, -4.23], ["Te", -2.2, -3.97, -1.31], ["Bi", 4.02, 2.46, 0.52], ["Sb", -2.21, 0.39, 4.45], ["Te", 2.75, 0.38, -4.16]], "-2": [["Te", 1.18, -2.17, -1.72], ["Te", -2.45, 0.0, -1.77], ["Te", 1.18, 2.23, -1.7], ["Te", -1.24, -2.13, 2.02], ["Te", 2.52, 0.03, 1.99], ["Te", -1.23, 2.2, 2.02], ["Bi", -3.69, -2.11, -0.05], ["Bi", -3.7, 2.12, -0.07], ["Sb", 0.05, -4.28, -0.05], ["Bi", 3.71, 2.17, -0.06], ["Sb", 0.02, 4.31, -0.05], ["Bi", 3.74, -2.18, -0.08], ["Sb", -2.46, 0.03, 3.96], ["Bi", 1.3, -2.14, 4.02], ["Bi", 1.28, 2.21, 4.03], ["Te", 2.48, 0.03, -4.62]]}}}, "notes": {"on all the methods": ["Charges from 0 to −2 were calculated, in a supercell of 50 atoms whose images lie 11.5 Å apart. There, at one mean-value k-point, away from Γ, VASP relaxed 44 defect structures with PBEsol, and then, with r²SCAN+rVV10, the best at each charge that the defect held. A relaxation stops, often at its first step in the second functional, once it is predicted to gain under 4 meV more in the first or 8 meV in the second (16 after its first step), and that gain is counted. One that runs out of steps may have up to 50 meV left. The size correction (after Kumagai and Oba) uses a static permittivity of 27 to 160 by axis. Across a direct gap of only 0.47 eV that permittivity may be too large, and so the correction too small. It may also be unconverged. Of the structures in PBEsol, 20 began from random distortions, at charges of 0, −1 and −2. Where PBEsol left other forms near the best there, the lowest few were relaxed in r²SCAN+rVV10 too. Last, three in PBEsol began from the best structure of a nearby charge. That stage found no clearly lower state that is counted. Since the first supercell's size can decide between close structures, one more of them, at a charge of 0, was relaxed in r²SCAN+rVV10 in a larger one too. No clearly lower state came of that.", "No run was made at a positive charge, since the search stops where PBEsol shows no level of the defect's own for more holes, so such a state isn't ruled out. That near the conduction-band bottom, and at so high a charge, (0/−2) may not lie in the gap at all, given the error of the correction for the cell's size. No sure result came of the search for a distortion that traps a hole at a charge of −2, so a lower state at a charge of −1 may have been missed.", "Only the nearest neighbours are listed, so longer bonds may be left out.", "Every value leaves out spin–orbit coupling, which in r²SCAN+rVV10 narrows the host's gap by 0.35 eV (78%).", "The host was relaxed with its symmetry kept. On a coarser k-mesh that both codes took, VASP's gap with the supercell's PAW files differs from our DFT code's in HSE06 by −0.069 eV (−11.4%), and in DD-RSH-CAM by −0.055 eV (−11.9%). The conduction-band bottom is set by our DFT code's gap, so depths below it from VASP's cells would change by as much against VASP's own.", "DD-RSH-CAM's share of exact exchange comes from the electronic permittivity in r²SCAN, and wasn't made self-consistent. Fitted to the screening in the random-phase approximation on r²SCAN's bands, its inverse range is 1.17 Å⁻¹.", "Spin–orbit coupling closes the host's gap in r²SCAN, or nearly does, and may invert its bands, so that gap's change may understate how far the edges move.", "The search can still miss a lower structure. In 91 settled defects of a random sample, twelve further random starting structures at each charge that they held lowered the least energy at some Fermi level by over 0.1 eV in 11, in r²SCAN's first supercell. The median of those falls was 0.4 eV (17% of the gap), and the largest 1.9 eV. Counting unstable charges too, 27 of 424 states fell by over 0.1 eV. This record's values include no such further random structures.", "To scale any error here, 0.1 eV is 17% of this crystal's gap in HSE06. The tests and other runs of ours that the methods' notes cite mostly used earlier builds of the programs."], "on r²SCAN+rVV10": ["Aligned by the mean electrostatic potential, HSE06's valence-band top lies 0.16 eV below r²SCAN+rVV10's, and its conduction-band bottom 0.01 eV above r²SCAN+rVV10's, whose gap is 0.44 eV with the supercell's settings. Unless it is said below, a deep level stays put while those edges move, so its depth changes by that edge's shift.", "With r²SCAN+rVV10, VASP also relaxed the states that are stable or nearly so in a larger supercell, of 100 atoms whose images lie 15.1 Å apart, and corrected them likewise. That changed their energies by +0.09 eV at 0, +0.04 eV at −1 and +0.06 eV at −2. In that cell they and the perfect crystal were last relaxed with four k-points in place of one, which by itself changed their energies by up to 0.02 eV. The results include those changes, while the structures and the relaxation that follows a capture are the first cell's. Any other charge takes the change of the nearest one that was repeated. Counting from the valence-band top, the first cell alone gave (0/−2) at 0.42 eV.", "The level (0/−2) takes more than one electron at once, but there the charge −1 lies 0.03 eV higher, so near that a negative U isn't shown.", "At a charge of −2, it has 6 Te at 3.01 to 3.23 Å, where Sb had 6 Te at 2.99 to 3.21 Å. At a charge of 0, it has 4 Te at 2.67 to 2.76 Å, where Sb had 6 Te at 2.99 to 3.21 Å (of which 2 Te are now 3.76 to 3.86 Å away), and lies 0.6 Å off the site.", "These energies put the crystal 2 meV per atom above its competing phases of other formulas, which is within the functional's error, so it is taken as level with them, which narrows the chemical potentials' range or fixes them.", "At a charge of −2 the defect can capture a hole from the valence-band top, which frees 0.38 eV. The atoms then move, by 3.1 amu^½ Å in mass-weighted distance, and give 0.13 eV to phonons, so the emission peaks at 0.25 eV. Of that relaxation, 0.02 eV is the correction for the cell's size, mostly for the ions' polarisation beyond it. The motion and its forces are only those within the cell. The two states' parabolas cross 0.12 eV up, which is the classical barrier to capture without light. Any error in HSE06's gap passes into these energies. This capture is at the level (−1/−2), 0.38 eV above the valence-band top and 0.23 eV below the conduction-band bottom. That isn't among the levels above, since the state at a charge of −1 misses being stable by 0.03 eV where it comes nearest. In that state, with one unpaired electron, it has 6 Te at 2.85 to 3.25 Å, where Sb had 6 Te at 2.99 to 3.21 Å. With the atoms held, the captured hole's level lies near its band as the supercell's own run has that, which needn't be at the edge from which these energies count. So it may be mixed with that band's states, which would weaken the forces, and the phonons' energy, the Huang–Rhys factor and any emission's width aren't settled. In our tests of an earlier version of this method in GaN, emission peaks were 0.15 to 0.9 eV too low, or 4 to 26% of its gap.", "The chemical potentials rest on energies at 0 K in r²SCAN+rVV10, by our DFT code, of the elements, the host and any competing phases, each relaxed within its symmetry and searched for lower magnetic states in small cells. Those phases were picked from lists of known and predicted crystals by earlier calculations and learned potentials' estimates, so one may have been missed. Unmeasured cells that seem to be only the host with a little of the guest weren't counted.", "The formation energy depends only on the difference between the two chemical potentials, and other pairs may give the same."], "on HSE06": ["Our DFT code then relaxed the perfect cell and three of the defect's structures in HSE06, on the same lattice but without dispersion forces. The perfect cell's atoms moved by up to 0.05 Å, which gained 0.05 eV, and the defect's structures were given the same moves beforehand. The valence-band top and the gap of 0.63 eV are HSE06's by our DFT code for the crystal's own cell, whose atoms were relaxed likewise, but on a k-mesh and with its symmetry kept. That widened the gap by 0.03 eV.", "At each structure's end our DFT code searched for a lower electronic state, with the net spin free. The atoms were held in that search, so it can miss a state that is lower only once they have moved. For the states that count it found none more than 0.03 eV lower.", "With r²SCAN+rVV10, VASP also relaxed the states that are stable or nearly so in a larger supercell, of 100 atoms whose images lie 15.1 Å apart, and corrected them likewise. That changed their energies by +0.09 eV at 0, +0.04 eV at −1 and +0.06 eV at −2. In that cell they and the perfect crystal were last relaxed with four k-points in place of one, which by itself changed their energies by up to 0.02 eV. HSE06 wasn't run in that cell, and its energies at those charges are given the same changes. Any other charge takes the change of the nearest one that was repeated.", "As the Fermi level rises through the gap, the defect's charge goes from 0 to −2. (0/−2) lies 0.43 eV above the valence-band top and 0.20 eV below the conduction-band bottom. It takes more than one electron at once (negative U), and there the charge −1 lies 0.11 eV higher. No positive state was found to be stable in the gap.", "Counting from the valence-band top, the study from r²SCAN+rVV10's energies, in HSE06's gap of 0.60 eV on r²SCAN's structure, has (0/−2) at 0.40 eV.", "At a charge of −2, it has 6 Te at 3.07 to 3.25 Å, where Sb had 6 Te at 2.96 to 3.20 Å. At a charge of 0, it has 4 Te at 2.67 to 2.72 Å, where Sb had 6 Te at 2.96 to 3.20 Å (of which 2 Te are now 3.81 to 3.88 Å away), and lies 0.7 Å off the site.", "The defect's own relaxation in HSE06 gained 0.04 eV at 0, 0.01 eV at −1 and 0.03 eV at −2.", "The following capture's numbers are only for information, and aren't settled, since one of its two states isn't counted as stable. At a charge of −2 the defect can capture a hole from the valence-band top, which frees 0.32 eV. The atoms then move, by 4.5 amu^½ Å in mass-weighted distance, and give 0.20 eV to phonons, so the emission peaks at 0.13 eV. Of that relaxation, 0.02 eV is the correction for the cell's size, mostly for the ions' polarisation beyond it. The motion and its forces are only those within the cell. By the forces that set off that motion, the phonons' mean energy is 10 meV, and so the Huang–Rhys factor is 20. That makes the band 0.10 eV wide at half its height in the cold, and 0.24 eV at 300 K. The two states' parabolas cross 0.02 eV up, which is the classical barrier to capture without light. Any error in HSE06's gap passes into these energies. This capture is at the level (−1/−2), 0.32 eV above the valence-band top and 0.31 eV below the conduction-band bottom. That isn't among the levels above, since the state at a charge of −1 misses being stable by 0.11 eV where it comes nearest. In that state, with one unpaired electron and 44% of the atoms' spin on one Ga and two Te, it has 6 Te at 2.85 to 3.26 Å, where Sb had 6 Te at 2.96 to 3.20 Å."], "on DD-RSH-CAM": ["Our DFT code then relaxed the perfect cell and three of the defect's structures in DD-RSH-CAM, on the same lattice but without dispersion forces. The perfect cell's atoms moved by up to 0.02 Å, which gained 0.00 eV, and the defect's structures were given the same moves beforehand. The valence-band top and the gap of 0.47 eV are DD-RSH-CAM's by our DFT code for the crystal's own cell, whose atoms were relaxed likewise, but on a k-mesh and with its symmetry kept. That widened the gap by 0.01 eV. DD-RSH-CAM's share of exact exchange falls from 100% at short range to 3% at long range, which is the inverse of the crystal's electronic permittivity, and is half way between at 0.4 Å.", "At each structure's end our DFT code searched for a lower electronic state, with the net spin free. The atoms were held in that search, so it can miss a state that is lower only once they have moved. For the states that count it found none more than 0.03 eV lower.", "With r²SCAN+rVV10, VASP also relaxed the states that are stable or nearly so in a larger supercell, of 100 atoms whose images lie 15.1 Å apart, and corrected them likewise. That changed their energies by +0.09 eV at 0, +0.04 eV at −1 and +0.06 eV at −2. In that cell they and the perfect crystal were last relaxed with four k-points in place of one, which by itself changed their energies by up to 0.02 eV. DD-RSH-CAM wasn't run in that cell, and its energies at those charges are given the same changes. Any other charge takes the change of the nearest one that was repeated.", "As the Fermi level rises through the gap, the defect's charge goes from 0 to −2. (0/−2) lies 0.31 eV above the valence-band top and 0.16 eV below the conduction-band bottom. It takes more than one electron at once, but there the charge −1 lies 0.05 eV higher, so near that a negative U isn't shown. No positive state was found to be stable in the gap.", "Counting from the valence-band top, the study from r²SCAN+rVV10's energies, in HSE06's gap of 0.6 eV, has (0/−2) at 0.40 eV. That puts (0/−2) 0.20 eV below HSE06's conduction-band bottom.", "At a charge of −2, it has 6 Te at 3.03 to 3.23 Å, where Sb had 6 Te at 2.98 to 3.21 Å. At a charge of 0, it has 4 Te at 2.69 to 2.76 Å, where Sb had 6 Te at 2.98 to 3.21 Å (of which 2 Te are now 3.78 to 3.86 Å away), and lies 0.6 Å off the site.", "The defect's own relaxation in DD-RSH-CAM gained 0.02 eV at 0, 0.01 eV at −1 and 0.01 eV at −2.", "The following capture's numbers are only for information, and aren't settled, since one of its two states isn't counted as stable. At a charge of −2 the defect can capture a hole from the valence-band top, which frees 0.27 eV. The atoms then move, by 3.4 amu^½ Å in mass-weighted distance, and give 0.13 eV to phonons, so the emission peaks at 0.14 eV. Of that relaxation, 0.02 eV is the correction for the cell's size, mostly for the ions' polarisation beyond it. The motion and its forces are only those within the cell. By the forces that set off that motion, the phonons' mean energy is 11 meV, and so the Huang–Rhys factor is 12. That makes the band 0.09 eV wide at half its height in the cold, and 0.19 eV at 300 K. The two states' parabolas cross 0.04 eV up, which is the classical barrier to capture without light. Any error in DD-RSH-CAM's gap passes into these energies. This capture is at the level (−1/−2), 0.27 eV above the valence-band top and 0.20 eV below the conduction-band bottom. That isn't among the levels above, since the state at a charge of −1 misses being stable by 0.05 eV where it comes nearest. In that state, with one unpaired electron and 41% of the atoms' spin on one Ga and two Te, it has 6 Te at 2.86 to 3.25 Å, where Sb had 6 Te at 2.98 to 3.21 Å."]}, "run_times": ["HSE06 single point, with a search for lower states, in our DFT code, 2 runs (50 atoms): 265 to 751 s each on 8 vCPUs (AMD EPYC, Intel Xeon).", "HSE06 relaxation, with a search for lower states, in our DFT code, 4 runs (50 atoms): 181 to 877 s each on 8 vCPUs (AMD EPYC, Intel Xeon).", "HSE06 band edges of the host in our DFT code (10 atoms): 12 s on 16 vCPUs (AMD EPYC).", "HSE06 relaxation of the host's own cell in our DFT code (10 atoms): 47 s on 8 vCPUs (AMD EPYC).", "HSE06 band edges of the host in our DFT code (10 atoms): 24 s on 8 vCPUs (AMD EPYC).", "DD-RSH-CAM single point, with a search for lower states, in our DFT code, 2 runs (50 atoms): 760 to 837 s each on 8 vCPUs (Intel Xeon).", "DD-RSH-CAM relaxation, with a search for lower states, in our DFT code, 4 runs (50 atoms): 168 to 1,251 s each on 8 vCPUs (AMD EPYC, Intel Xeon).", "DD-RSH-CAM band edges of the host in our DFT code (10 atoms): 14 s on 16 vCPUs (AMD EPYC).", "DD-RSH-CAM relaxation of the host's own cell in our DFT code (10 atoms): 58 s on 8 vCPUs (AMD EPYC).", "DD-RSH-CAM band edges of the host in our DFT code (10 atoms): 74 s on 8 vCPUs (Intel Xeon).", "HSE06 single point of a reference in our DFT code, 2 runs (2 to 4 atoms): 18 to 23 s each on 8 vCPUs (AMD EPYC).", "r²SCAN+rVV10 single point, with a search for lower states, in our DFT code, 3 runs (50 atoms): 41 to 146 s each on 8 vCPUs (AMD EPYC, Intel Xeon).", "r²SCAN+rVV10 single point of a reference in our DFT code, 2 runs (2 to 4 atoms): 5 to 6 s each on 8 vCPUs (AMD EPYC, Intel Xeon).", "G₀W₀ of the host in our DFT code (10 atoms): 32 s on 16 vCPUs (AMD EPYC).", "G₀W₀ of a doped supercell in our DFT code, 2 runs (50 atoms): 127 to 136 s each on 16 vCPUs (AMD EPYC)."]}